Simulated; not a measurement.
{"formula": "BaZn2As2", "space_group": "Pnma", "property": "an insulator's quasiparticle gap, with spin–orbit coupling", "method": {"name": "G₀W₀ with spin–orbit coupling, starting from the crystal as relaxed in r²SCAN", "program": "dft", "run_in": "G₀W₀ with spin–orbit coupling", "as_run": ["G₀W₀ from r²SCAN, by the DFT code, on the structure that r²SCAN relaxed in the DFT code, with the screening's full dependence on frequency and without phonons. Each band edge is then moved as spin–orbit coupling moves it in r²SCAN."], "by_quantity": ["band gap, least direct gap: G₀W₀ from r²SCAN, plus r²SCAN's shift by spin–orbit coupling"], "in_general": "One step of many-body perturbation theory corrects the band edges, usually r²SCAN's. With elements beyond Ni, each then moves as spin–orbit coupling moves it in r²SCAN. Excitons and phonons are left out. On 23 heavy-atom crystals it missed measured gaps by 0.2 eV on average and 0.9 at worst, mostly too wide. Beyond those, CsF's was 0.8 too narrow. Copper's filled d levels make gaps about 1 eV too narrow, probably partly because our basis is incomplete. The DFT code calculates the quasiparticle levels, and r²SCAN's with and without the coupling. Our own scripts extrapolate the first in plane waves and k-points, interpolate them onto the crystal's denser bands, and add the coupling's effect.", "caveats": ["No parameter was fitted to measurement, but r²SCAN is G₀W₀'s usual start here because it came nearest to measured gaps in tests, which may have included this crystal."]}, "notes": ["G₀W₀ from r²SCAN, by the DFT code, on the structure that r²SCAN relaxed in the DFT code, with the screening's full dependence on frequency and without phonons. Each band edge is then moved as spin–orbit coupling moves it in r²SCAN."], "values": {"band_gap_by_G₀W₀_plus_r²SCAN's_shift_by_spin–orbit_coupling_in_eV": 0.88, "least_direct_gap_by_G₀W₀_plus_r²SCAN's_shift_by_spin–orbit_coupling_in_eV": 0.88, "excess_of_the_least_direct_gap_over_the_band_gap_by_G₀W₀_plus_r²SCAN's_shift_by_spin–orbit_coupling_in_eV": 0}, "structure": {"cell": {"a": 10.032, "b": 4.246, "c": 10.874}, "sites": [["Ba", "4c", 0.247, 0.25, 0.3262], ["Zn", "4c", 0.048, 0.25, 0.6172], ["Zn", "4c", 0.099, 0.25, 0.0505], ["As", "4c", 0.3504, 0.25, 0.0399], ["As", "4c", 0.4788, 0.25, 0.6595]], "relaxed_in": "r²SCAN", "starting_structure": "a measured one from the Crystallography Open Database"}, "notes_on_the_results": {"notes": ["Band gap in G₀W₀, with spin–orbit coupling: 0.88 eV, direct, at Γ. Without the coupling the band gap is 0.94 eV. The steps and the error that follow are of that gap.", "In r²SCAN, G₀W₀'s two edge states lie 0.54 eV apart. With bare exact exchange in place of r²SCAN's exchange and correlation they would lie 5.3 eV apart, so screening takes back 4.4 eV. The quasiparticles' weights Z are 0.76 at the top and 0.78 at the bottom.", "Convergence: 12 k-points, with the screening and the empty bands cut off at 100 eV, give an unconverged 0.72 eV. Extrapolating the mesh, from 6 and 12 points, changes that by +0.07 eV. Extrapolating the basis, by runs with harder PAW files and cutoffs of up to 260 eV on a coarser mesh, and by a remainder that is fitted to higher cutoffs in small cells, changes it by +0.16 eV. The numerical error is about ±0.08 eV, mostly from the k-mesh."], "on_the_method": {"caveats": ["The numerical error is about ±0.08 eV, mostly from the k-mesh."], "uncertainty_of_the_calculation": {"band gap": "0.08 eV"}}}, "run_times": {"this_calculation": ["G₀W₀@r²SCAN quasiparticle energies with their ground state, 3 runs (20 atoms): from 32 s (2 k-points, 1,180 bands, 100 eV screening cutoff) to 74 s (6 k-points, 1,180 bands, 100 eV screening cutoff) on 4 vCPUs (AMD EPYC), summing to 2.7 min.", "G₀W₀@r²SCAN quasiparticle energies with their ground state, 2 runs (20 atoms): 44 s (12 k-points, 1,180 bands, 100 eV screening cutoff) and 53 s (2 k-points, 2,389 bands, 165 eV screening cutoff) on 16 vCPUs (AMD EPYC).", "G₀W₀@r²SCAN quasiparticle energies with their ground state (20 atoms, 2 k-points, 4,570 bands, 260 eV screening cutoff): 1.9 min on 60 vCPUs (Intel Xeon).", "r²SCAN single point with band energies (20 atoms, 60 k-points, bands at 5 k-points): 27 s on 4 vCPUs (AMD EPYC).", "r²SCAN+SOC single point with band energies (20 atoms, 32 k-points, with a search for the band edges over many further k-points): 53 s on 16 vCPUs (AMD EPYC).", "Together these used 2.8 vCPU-hours."]}}